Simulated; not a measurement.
{"formula": "Fe2Rh3Si", "space_group": "Cmmm", "property": "Bader charges", "method": {"name": "r²SCAN, with Bader's analysis of the density", "program": "our DFT code", "known_error": "In our tests on over 100 crystals, our DFT code's and VASP's mean charges of an element differed by 0.01 e in the median, and by about 0.3 e at most, in perchlorates, where our DFT code's match a calculation with all the electrons."}, "notes": ["Sites are numbered by element in the order of the structure's list, and are given only where an element's atoms differ by 0.05 e or more.", "A Bader charge is not an oxidation state: in a salt it's usually smaller, and in an alloy it also counts how the atoms share the space.", "Our own script averages the atoms' charges, and gives any maximum of the density on a bond between two like atoms of a non-metal or metalloid to those atoms.", "Electrons between the atoms, as in an electride, count as an atom's unless the density has a maximum there.", "The remaining notes are on the crystal's structure and ground state.", "r²SCAN puts the magnetic metals Cr, Fe and Co too low in energy beside many of their compounds, so one that has been made can seem unstable, most of all where that element is among its competing phases.", "r²SCAN can give a metal moments that are too large, or that the real one lacks, and can choose the wrong order."], "values": {"mean_charges_e": {"Fe": 0.68, "Rh": -0.73, "Si": 0.84}, "charges_of_unlike_sites_e": {"Fe1": 0.65, "Fe2": 0.78, "Fe3": 0.64}, "mean_basin_volumes_Å3": {"Fe": 10.4, "Rh": 16.0, "Si": 9.7}}, "structure": {"cell": {"a": 4.037, "b": 12.145, "c": 6.406}, "sites": [["Fe", "2a", 0, 0, 0], ["Fe", "2d", 0, 0, 0.5], ["Fe", "4i", 0, 0.3329, 0], ["Rh", "4l", 0, 0.5, 0.2635], ["Rh", "8n", 0, 0.1698, 0.2728], ["Si", "4j", 0, 0.3381, 0.5]], "relaxed_in": "r²SCAN", "starting_structure": "a calculated one from the Alexandria database"}, "ground_state": {"method": "r²SCAN", "program": "our DFT code", "energy_above_hull_meV_per_atom": 35, "magnetic_order": "ferromagnetic"}, "run_times": {"this_property": ["Our DFT code, r²SCAN single point with Bader charges (12 atoms, 540 k-points, spin-polarised): 49 s on 16 vCPUs (Intel Xeon)."]}}